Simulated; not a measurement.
{"formula": "Ti6Ir5Pt", "space_group": "C2/m", "property": "plasma frequency and Fermi velocity", "method": {"name": "r²SCAN", "program": "The DFT code and BoltzTraP2 26.3.1", "known_error": "In our tests on 28 metals, its plasma frequencies missed the measured ones by 13% in the median and were mostly too high, most of all in the magnets Fe and FeSn, at 1.7 and 2.6 times the measured."}, "notes": ["BoltzTraP2 interpolated the bands from 6501 irreducible k-points. The sums over the Fermi surface are at 300 K, without spin–orbit coupling, averaged over magnetic domains. The plasma frequency is Drude's, unscreened. All electrons are taken to have one mean free path λ, which isn't calculated. Correlations that make electrons heavier are left out.", "These are the figures of the magnetic order that is given, and can change much with that order.", "The remaining notes are on the crystal's structure and ground state.", "r²SCAN can give a metal moments that are too large, or that the real one lacks, and can choose the wrong order."], "structure": {"cell": {"a": 13.534, "b": 5.881, "c": 4.559, "beta": 98.48}, "sites": [["Ti", "4g", 0, 0.2451, 0], ["Ti", "8j", 0.1638, 0.2475, 0.7021], ["Ir", "2c", 0, 0, 0.5], ["Ir", "4i", 0.1741, 0, 0.2072], ["Ir", "4i", 0.328, 0, 0.7953], ["Pt", "2d", 0, 0.5, 0.5]], "relaxed_in": "r²SCAN", "starting_structure": "a calculated one from the Alexandria database"}, "values": {"plasma_frequency_eV": 2.88, "rms_fermi_velocity_1e5_m_per_s": 2.9, "resistivity_times_mean_free_path_1e-16_ohm_m2": 19.6, "lowest_plasma_frequency_eV": 2.55, "highest_plasma_frequency_eV": 3.25, "resistivity_times_mean_free_path_along_best_axis_1e-16_ohm_m2": 16.9, "resistivity_times_mean_free_path_along_worst_axis_1e-16_ohm_m2": 23.3}, "ground_state": {"method": "r²SCAN", "program": "dft", "energy_above_hull_meV_per_atom": 23, "magnetic_order": "antiferromagnetic"}, "notes_on_the_results": {"notes": ["The plasma frequency is 3.25 eV along b, 2.80 at 31° from [10−1] and 2.55 at 22° from [101], with a root mean square of 2.88. On their own k-mesh, these sums have 0.56 states per eV and atom at the Fermi level.", "The resistivity times λ is 16.9 × 10⁻¹⁶ Ω m² along b, 19.5 at 29° from c and 23.3 at 18° from [101], with a harmonic mean of 19.6."]}, "run_times": {"this_property": ["r²SCAN single point with band energies, 44 runs (24 atoms, 288 k-points, spin-polarised): from 2.5 min (bands at 158 k-points) to 4.4 min (bands at 285 k-points) on 16 vCPUs (AMD EPYC), summing to 2.6 h.", "BoltzTraP2, band interpolation and Boltzmann transport, 4 runs (24 atoms): from 5 s (22 bands, 122 irreducible k-points) to 23 s (24 bands, 2,281 irreducible k-points) on 4 vCPUs, summing to 40 s.", "BoltzTraP2, band interpolation and Boltzmann transport (24 atoms, 26 bands, 6,501 irreducible k-points): 2.0 min on 32 vCPUs (AMD EPYC).", "Together these used 42 vCPU-hours."]}}